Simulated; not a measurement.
{"formula": "AgMn6(P3O10)(P2O7)2", "space_group": "P2_1/m", "property": "magnetic ground state among collinear orders", "method": {"name": "r²SCAN+U (U = 1.7 eV on Mn)", "program": "dft", "known_error": "On oxides and halides with a U in our tests, it told rightly whether a magnet has a net moment or is an antiferromagnet in 158 of 184, missed measured ordered moments by 0.3 μB on average, and gave an order to 10 of 11 that really have none. Its competing phases and elements may have used any of our builds. Put on one zero, their energies agreed within 0.13 meV per atom in nine of ten, but about one magnetic run in fifty ended in another state."}, "notes": ["The moments are spins alone, and a site's is that within a sphere whose radius is about 0.4 of its atom's shortest bond.", "A label such as Mn1 counts that element's sites, in the structure's order.", "In our tests on oxides of divalent Mn or Ni, the gap in r²SCAN with a U was mostly too narrow, by up to 1.8 eV."], "caution": "Some of these results are doubtful; see the notes after them.", "structure": {"cell": {"a": 5.361, "b": 26.701, "c": 6.587, "beta": 107.35}, "sites": [["Ag", "2e", 0.2415, 0.25, 0.4117], ["Mn", "4f", 0.1234, 0.6836, 0.2797], ["Mn", "4f", 0.1835, 0.5441, 0.6853], ["Mn", "4f", 0.2111, 0.0984, 0.0856], ["P", "2e", 0.4544, 0.25, 0.9137], ["P", "4f", 0.2463, 0.6679, 0.8075], ["P", "4f", 0.2894, 0.5244, 0.2048], ["P", "4f", 0.3168, 0.11, 0.6145], ["O", "2e", 0.1664, 0.25, 0.7954], ["O", "2e", 0.6366, 0.25, 0.7772], ["O", "4f", 0.0674, 0.6651, 0.9483], ["O", "4f", 0.1175, 0.6944, 0.5992], ["O", "4f", 0.1277, 0.5481, 0.9973], ["O", "4f", 0.1387, 0.5211, 0.3672], ["O", "4f", 0.142, 0.0957, 0.394], ["O", "4f", 0.1558, 0.1227, 0.7648], ["O", "4f", 0.3856, 0.6195, 0.7899], ["O", "4f", 0.4116, 0.0256, 0.1741], ["O", "4f", 0.4578, 0.0584, 0.7053], ["O", "4f", 0.488, 0.6498, 0.3895], ["O", "4f", 0.4952, 0.7035, 0.9328]], "relaxed_in": "r²SCAN+U (U = 1.7 eV on Mn)", "starting_structure": "a measured one from the Crystallography Open Database"}, "values": {"magnetic_order": "ferrimagnetic", "kind_of_order_is_decided_in_this_method": false, "net_moment_μB_per_formula_unit": 5.0, "magnetisation_T": 0.13, "site_moments_μB": {"Mn1": [4.2, -4.2], "Mn2": [4.25, -4.25], "Mn3": [4.27, -4.27], "O5": [0.04, -0.04], "O6": [0.03, 0.0], "O7": [0.04, -0.04], "O9": [0.03, -0.03], "O10": [0.04, -0.03]}, "list_of_orders": [{"order": "spins opposed in none of the Mn2–Mn3 pairs at 3.28 Å, none of the Mn1–Mn3 pairs at 3.41 Å, none of the Mn2–Mn3 pairs at 3.46 Å, none of the Mn2–Mn2 pairs at 3.54 Å, none of the Mn1–Mn1 pairs at 3.54 Å and all of the Mn1–Mn2 pairs at 4.54 Å", "energy_meV_per_magnetic_atom": -1.7}, {"order": "spins opposed in none of the Mn2–Mn3 pairs at 3.28 Å, none of the Mn1–Mn3 pairs at 3.41 Å, all of the Mn2–Mn3 pairs at 3.46 Å, none of the Mn2–Mn2 pairs at 3.54 Å, all of the Mn1–Mn1 pairs at 3.54 Å and all of the Mn1–Mn2 pairs at 4.54 Å", "energy_meV_per_magnetic_atom": -1.5}, {"order": "spins opposed in none of the Mn2–Mn3 pairs at 3.28 Å, none of the Mn1–Mn3 pairs at 3.41 Å, all of the Mn2–Mn3 pairs at 3.46 Å, none of the Mn2–Mn2 pairs at 3.54 Å, none of the Mn1–Mn1 pairs at 3.54 Å and all of the Mn1–Mn2 pairs at 4.54 Å", "energy_meV_per_magnetic_atom": -1.4}, {"order": "the ground state's order (spins opposed in none of the Mn2–Mn3 pairs at 3.28 Å, all of the Mn1–Mn3 pairs at 3.41 Å, none of the Mn2–Mn3 pairs at 3.46 Å, half of the Mn2–Mn2 pairs at 3.54 Å, half of the Mn1–Mn1 pairs at 3.54 Å and all of the Mn1–Mn2 pairs at 4.54 Å)", "energy_meV_per_magnetic_atom": -0.9}, {"order": "spins opposed in all of the Mn2–Mn3 pairs at 3.28 Å, none of the Mn1–Mn3 pairs at 3.41 Å, all of the Mn2–Mn3 pairs at 3.46 Å, none of the Mn2–Mn2 pairs at 3.54 Å, all of the Mn1–Mn1 pairs at 3.54 Å and all of the Mn1–Mn2 pairs at 4.54 Å", "energy_meV_per_magnetic_atom": -0.3}, {"order": "parallel spins", "energy_meV_per_magnetic_atom": 0}]}, "ground_state": {"method": "r²SCAN+U", "program": "dft", "energy_above_hull_meV_per_atom": 0}, "notes_on_the_results": {"notes": ["By their coarse meshes of k-points, the list's energies can be several meV off.", "The magnetic order is undecided, since the lowest states are too close to rank with confidence. One of them has opposed spins and no net moment, and the values are for another. Spins are parallel out to 3.28 Å, and opposed in all of the Mn1–Mn3 pairs at 3.41 Å and in none of the Mn2–Mn3 pairs at 3.46 Å.", "No state is clearly lower than this one, of those found from 50 collinear starts. The list's distances and energies, per Mn, are from rougher runs with fewer k-points, on the structure relaxed from parallel spins. With the full k-points, and relaxed only where that promised a gain, this state lies 0.9 meV per Mn below parallel spins. Relaxing this order promised next to no gain, so its structure is the one to which the parallel start relaxed. The gap depends on the order: in r²SCAN+U and on the same k-points, another state, with opposed spins and no net moment, has a gap that is 0.14 eV wider. In the rougher runs, an opposed order at +0.1 meV per Mn has a gap in r²SCAN+U that is 0.36 eV wider than parallel spins'. The list leaves out further states, from −1.4 up."]}}